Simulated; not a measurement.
{"formula": "Sc7Cu2Te2", "space_group": "Imm2", "property": "orbital make-up of the electronic states", "method": {"name": "r²SCAN, with Löwdin's projections of the states", "program": "our DFT code", "known_error": "In our tests on 61 crystals, our DFT code and VASP agreed within 0.05 eV on a centre and 1 point on a share nine times in ten, but another choice of orbitals often changes a share by 10 to 60% of itself, and typically moves a centre by 0.1 eV, or by 0.3 for an early metal's d and 0.7 for a metal's p."}, "notes": ["Our DFT code projects the states on free atoms' orbitals, made orthogonal by Löwdin's method, and our own script averages over energy, so counts and shares are approximate.", "A shell's centre is the mean energy of the middle 80% of its filled states, over all its element's atoms, and its marks are the means around their 10% and 90% points. Its count includes its share of the bonds, so a formally empty shell has one too.", "Energies are from the Fermi level, and states are counted down to −12 eV, or −17 for Sc 3d, Te 5s and Te 5p. A shell may have gaps between its marks, so its centre is a mean and needn't be a level. Weight in a distant band can pull a mark far out, and the centre too.", "Densities of states are of both spins, and are converged to about 5%, except beside narrow peaks and in dips. Those at the Fermi level are averaged over about 0.1 eV, so beside a steep edge they take in its tail.", "The rest of the states lies in shells that aren't named, such as most elements' outer s, or in no orbital, as between the atoms. Most metals' empty p shells aren't projected on, so their neighbours' counts and shares take in part of that weight.", "The d shell of Sc is wide enough to take in part of the neighbours' states, so its weight in the filled states and at the Fermi level can be too high.", "These states are calculated without spin–orbit coupling, which would split Te 5p."], "caution": "The crystal's structure or ground state is in some doubt; see the notes after the results.", "structure": {"cell": {"a": 3.78, "b": 14.241, "c": 9.035}, "sites": [["Sc", "2a", 0, 0, 0], ["Sc", "4d", 0, 0.1314, 0.4133], ["Sc", "4d", 0, 0.3135, 0.6217], ["Sc", "4d", 0, 0.3546, 0.2652], ["Cu", "4d", 0, 0.2345, 0.9313], ["Te", "2a", 0, 0, 0.6639], ["Te", "2b", 0, 0.5, 0.7613]], "relaxed_in": "r²SCAN", "starting_structure": "a calculated one, made by putting other elements into a structure from the Materials Project or the Crystallography Open Database and relaxing it with the learned potential PET-OMat"}, "values": {"filled_shells": {"Sc 3d": {"electrons_per_atom": 1.9, "centre_eV": -1.46, "lower_mark_eV": -4.4, "upper_mark_eV": -0.2}, "Cu 3d": {"electrons_per_atom": 9.6, "centre_eV": -3.48, "lower_mark_eV": -3.7, "upper_mark_eV": -3.3}, "Te 5s": {"electrons_per_atom": 1.7, "centre_eV": -12.63, "lower_mark_eV": -13.1, "upper_mark_eV": -10.7}, "Te 5p": {"electrons_per_atom": 4.6, "centre_eV": -4.37, "lower_mark_eV": -5.7, "upper_mark_eV": -2.4}}, "states_at_the_fermi_level_per_eV_per_atom": 0.76, "mean_states_per_eV_per_atom_in_ranges_from_the_fermi_level": {"−1.5 to 0 eV": 0.76, "−0.3 to 0 eV": 0.73, "0 to 0.3 eV": 0.89, "0 to 1.5 eV": 1.0}, "shares_at_the_fermi_level_percent": {"Sc 3d": 83, "Cu 3d": 3, "Te 5p": 1, "the rest": 13}, "states_at_the_fermi_level_per_eV_per_atom_of_its_element": {"Sc 3d": 0.99, "Cu 3d": 0.11, "Te 5s": 0.008, "Te 5p": 0.038}}, "ground_state": {"method": "r²SCAN", "program": "our DFT code", "energy_above_hull_meV_per_atom": 18, "magnetic_order": "ferromagnetic", "kind_of_order_is_decided_in_this_method": false}, "notes_on_the_results": {"notes": ["Within 1.5 eV of the Fermi level the density of states, per eV and atom and averaged over about 0.1 eV, is highest (1.24) at +0.85 eV. Within 1.5 eV of the Fermi level it is lowest (0.46) at the lower end of that range.", "The remaining notes are on the crystal's structure and ground state.", "The magnetic order is undecided, since the lowest states are too close to rank with confidence. DFT often gives a metal weak moments that the real one lacks, so this one's may not be real."]}, "run_times": {"this_property": ["Our DFT code, r²SCAN single point with density of states, 2 runs (11 atoms, 19×19×19 k-mesh for the density of states, spin-polarised): 9.2 min (10×10×10 k-mesh) and 13 min (15×15×15 k-mesh) on 16 vCPUs (AMD EPYC)."]}}